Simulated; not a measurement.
{"formula": "NiNb4Se8", "space_group": "P6_3/mmc", "property": "orbital make-up of the electronic states", "method": {"name": "r²SCAN, with Löwdin's projections of the states", "program": "our DFT code", "known_error": "In our tests on 61 crystals, our DFT code and VASP agreed within 0.05 eV on a centre and 1 point on a share nine times in ten, but another choice of orbitals often changes a share by 10 to 60% of itself, and typically moves a centre by 0.1 eV, or by 0.3 for an early metal's d and 0.7 for a metal's p."}, "notes": ["Our DFT code projects the states on free atoms' orbitals, made orthogonal by Löwdin's method, and our own script averages over energy, so counts and shares are approximate.", "A shell's centre is the mean energy of the middle 80% of its filled states, over all its element's atoms, and its marks are the means around their 10% and 90% points. Its count includes its share of the bonds, so a formally empty shell has one too.", "Energies are from the Fermi level, and states are counted down to −12 eV, or −17 for Nb 4d and Se 4p. A shell may have gaps between its marks, so its centre is a mean and needn't be a level. Weight in a distant band can pull a mark far out, and the centre too.", "Densities of states are of both spins, and are converged to about 5%, except beside narrow peaks and in dips. Those at the Fermi level are averaged over about 0.1 eV, so beside a steep edge they take in its tail.", "The rest of the states lies in shells that aren't named, such as most elements' outer s, or in no orbital, as between the atoms. Most metals' empty p shells aren't projected on, so their neighbours' counts and shares take in part of that weight.", "These states are calculated without spin–orbit coupling, which would split Se 4p.", "The remaining notes are on the crystal's structure and ground state.", "Without a U, r²SCAN can turn an insulating sulfide or selenide with moments into a metal, as r²SCAN did GaV₄S₈ in our tests, though most such metals had no gap in HSE06 either.", "r²SCAN can give a metal moments that are too large, or that the real one lacks, and can choose the wrong order."], "values": {"filled_shells": {"Ni 3d": {"electrons_per_atom": 8.6, "centre_eV": -2.73, "lower_mark_eV": -4.7, "upper_mark_eV": -1.3}, "Nb 4d": {"electrons_per_atom": 4.2, "centre_eV": -2.71, "lower_mark_eV": null, "upper_mark_eV": -0.4}, "Se 4p": {"electrons_per_atom": 4.4, "centre_eV": -3.43, "lower_mark_eV": -5.5, "upper_mark_eV": -1.4}}, "states_at_the_fermi_level_per_eV_per_atom": 0.32, "mean_states_per_eV_per_atom_in_ranges_from_the_fermi_level": {"−1.5 to 0 eV": 0.49, "−0.3 to 0 eV": 0.44, "0 to 0.3 eV": 0.26, "0 to 1.5 eV": 0.21}, "shares_at_the_fermi_level_percent": {"Nb 4d": 66, "Se 4p": 20, "Ni 3d": 8, "the rest": 5}, "states_at_the_fermi_level_per_eV_per_atom_of_its_element": {"Ni 3d": 0.35, "Nb 4d": 0.69, "Se 4p": 0.11}}, "structure": {"cell": {"a": 6.968, "c": 12.617}, "sites": [["Ni", "2a", 0, 0, 0], ["Nb", "2b", 0, 0, 0.25], ["Nb", "6h", 0.4906, 0.9812, 0.25], ["Se", "4f", "1/3", "2/3", 0.1128], ["Se", "12k", 0.1676, 0.3352, 0.62]], "relaxed_in": "r²SCAN", "starting_structure": "a calculated one from the Materials Project"}, "ground_state": {"method": "r²SCAN", "program": "our DFT code", "energy_above_hull_meV_per_atom": 0, "magnetic_order": "ferromagnetic"}, "notes_on_the_results": {"notes": ["Part of Nb 4d lies far down, among the s bands, which pull its lower mark down to −8.1 eV, so that isn't given as a value.", "Within 1.5 eV of the Fermi level the density of states, per eV and atom and averaged over about 0.1 eV, is highest (0.93) at −0.45 eV. It stays above half of that from −0.72 to −0.18 eV. Unaveraged, it is under 0.002, as in a gap or a very light band, from about +1.07 to +1.27 eV."]}, "run_times": {"this_property": ["Our DFT code, r²SCAN single point with density of states (26 atoms, 108 k-points, 726-point k-mesh for the density of states, spin-polarised): 3.0 min on 16 vCPUs (Intel Xeon)."]}}